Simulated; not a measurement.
{"formula": "NpIn3", "space_group": "Pm-3m", "property": "altermagnetism and spin splitting", "method": {"name": "r²SCAN", "program": "dft", "known_error": "Its classing of a given order agreed with a second analysis for all 137 antiferromagnets in our tests, so it is as sure as the calculated order and structure."}, "notes": ["These values belong to the calculated collinear order, which may well not be the real one, and another order would have others.", "The values leave out spin–orbit coupling.", "The remaining notes are on the crystal's structure and ground state.", "A partly filled 5f shell has several states in r²SCAN, and a calculation can end in one that is up to 0.1 eV per atom above the lowest, with another gap and another ranking of the magnetic orders. In our tests, r²SCAN's volumes for metals with moments on uranium, plutonium or americium ran from 6% too small to 15% too large.", "The moments on neptunium are the spins alone, without the orbital moment, which opposes the spin and is usually as large or larger. The real moments on neptunium, and their order, may be quite different, and in many such metals they vanish.", "DFT can miss strong correlation in the 5f bands of neptunium, so the real states at the Fermi level may be quite different.", "r²SCAN can give a metal moments that are too large, or that the real one lacks, and can choose the wrong order."], "caution": "The crystal's structure or ground state is in some doubt; see the notes after the results.", "structure": {"cell": {"a": 4.638}, "sites": [["Np", "1a", 0, 0, 0], ["In", "3c", 0, 0.5, 0.5]], "relaxed_in": "r²SCAN", "starting_structure": "a calculated one from the Materials Project"}, "values": {"is_altermagnet": false, "largest_spin_moment_within_a_sphere_μB": 3.84}, "measured": ["Measured: ordered moment 1.5 μB (for Np, 4 K, Mössbauer spectroscopy)."], "ground_state": {"method": "r²SCAN", "program": "dft", "energy_above_hull_meV_per_atom": 0, "magnetic_order": "antiferromagnetic", "kind_of_order_is_decided_in_this_method": false}, "notes_on_the_results": {"notes": ["In the calculated order, spins are opposed in 2/3 of the Np–Np pairs at 4.64 Å and in 2/3 at 6.56 Å. The real crystal's pattern can be another.", "It isn't an altermagnet, since a translation takes one spin's atoms to the other's, which makes the two spins' bands the same at every k-point. None of the orders that were searched is one.", "The remaining notes are on the crystal's structure and ground state.", "Its orders lie further apart than couplings of spins could put them, mostly by their fillings of the 5f orbitals, so the order is in doubt."]}}